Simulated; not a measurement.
{"series": "N_S in monolayer MoS₂", "what_changes": "the biaxial strain", "about": "These values are gathered from the members' own records, and the series may have further members that aren't given here. A pair of members is compared in the methods that have both. The methods disagree on it if two put it in opposite orders, each by more than any stated margin, and it's otherwise too close to tell if one is within that margin. Signs are counted likewise. A percentage is null where the mean size is within the margin. Agreement between methods doesn't show that they're right.", "quantities": [{"quantity": "the neutral defect's formation energy, with every element from its own phase, in eV", "methods_and_checks": ["Plane-wave DFT, of single defects or pairs in free-standing monolayers, in cells of 72 to 252 sites at Γ, with no spin–orbit coupling. Each charge's lowest shape and spin was searched for, and charged cells are corrected to a lone defect. HSE06, r²SCAN+rVV10 and rev-vdW-DF2 are relaxed on their own lattices. The screened hybrid, whose exact exchange follows the sheet's screening, is a single point on HSE06's structure. X_Y is X on a site of Y, v a vacancy, ad an adatom and i an interstitial. The levels missed their lab check, by about 15% of the gap against 12 that were measured on substrates, and ordered those no better than chance. HSE06's type of doping was right in 24 of 26 cases. No formation energy was checked against a measurement."], "members": [{"member": "-2%", "HSE06": 2.12, "r²SCAN+rVV10": 1.75, "rev-vdW-DF2": 1.7}, {"member": "0%", "HSE06": 2.27, "r²SCAN+rVV10": 1.89, "rev-vdW-DF2": 1.83}, {"member": "+2%", "HSE06": 2.41, "r²SCAN+rVV10": 2.02, "rev-vdW-DF2": 1.94}, {"member": "+4%", "HSE06": 2.54, "r²SCAN+rVV10": 2.14, "rev-vdW-DF2": 2.04}], "agreement": {"margin": 0.1, "all methods": {"on_each_member's_sign": {"agree": 4, "disagree": 0}, "on_each_pair's_order": {"agree": 5, "disagree": 0, "too_close_to_tell": 1}}, "r²SCAN+rVV10 against HSE06": {"on_each_member's_sign": {"agree": 4, "disagree": 0}, "on_each_pair's_order": {"agree": 6, "disagree": 0}, "mean_difference": -0.385, "mean_absolute_difference_as_percent_of_the_mean_size": 16.5, "mean_absolute_difference_in_changes_between_members_as_percent_of_their_mean_size": 7.1}, "rev-vdW-DF2 against HSE06": {"on_each_member's_sign": {"agree": 4, "disagree": 0}, "on_each_pair's_order": {"agree": 5, "disagree": 0, "too_close_to_tell": 1}, "mean_difference": -0.458, "mean_absolute_difference_as_percent_of_the_mean_size": 19.6, "mean_absolute_difference_in_changes_between_members_as_percent_of_their_mean_size": 19.3}}}, {"quantity": "the (+1/0) level, in eV above the middle of each method's own gap", "methods_and_checks": ["Plane-wave DFT, of single defects or pairs in free-standing monolayers, in cells of 72 to 252 sites at Γ, with no spin–orbit coupling. Each charge's lowest shape and spin was searched for, and charged cells are corrected to a lone defect. HSE06, r²SCAN+rVV10 and rev-vdW-DF2 are relaxed on their own lattices. The screened hybrid, whose exact exchange follows the sheet's screening, is a single point on HSE06's structure. X_Y is X on a site of Y, v a vacancy, ad an adatom and i an interstitial. The levels missed their lab check, by about 15% of the gap against 12 that were measured on substrates, and ordered those no better than chance. HSE06's type of doping was right in 24 of 26 cases. No formation energy was checked against a measurement."], "members": [{"member": "-2%", "note": "HSE06's gap is 2.50 eV.", "HSE06": -1.46, "screened hybrid": -1.4, "r²SCAN+rVV10": -1.27, "rev-vdW-DF2": -1.18}, {"member": "0%", "note": "HSE06's gap is 2.22 eV.", "HSE06": -1.15, "screened hybrid": -1.1, "r²SCAN+rVV10": -0.98, "rev-vdW-DF2": -0.96}, {"member": "+2%", "note": "HSE06's gap is 1.75 eV.", "HSE06": -0.92, "screened hybrid": -0.9, "r²SCAN+rVV10": -0.79, "rev-vdW-DF2": -0.76}, {"member": "+4%", "note": "HSE06's gap is 1.29 eV.", "HSE06": -0.73, "screened hybrid": -0.71, "r²SCAN+rVV10": -0.6, "rev-vdW-DF2": -0.59}], "agreement": {"margin": 0.1, "all methods": {"on_each_member's_sign": {"agree": 4, "disagree": 0}, "on_each_pair's_order": {"agree": 6, "disagree": 0}}, "screened hybrid against HSE06": {"on_each_member's_sign": {"agree": 4, "disagree": 0}, "on_each_pair's_order": {"agree": 6, "disagree": 0}, "mean_difference": 0.0375, "mean_absolute_difference_as_percent_of_the_mean_size": 3.5, "mean_absolute_difference_in_changes_between_members_as_percent_of_their_mean_size": 6.2}, "r²SCAN+rVV10 against HSE06": {"on_each_member's_sign": {"agree": 4, "disagree": 0}, "on_each_pair's_order": {"agree": 6, "disagree": 0}, "mean_difference": 0.155, "mean_absolute_difference_as_percent_of_the_mean_size": 14.6, "mean_absolute_difference_in_changes_between_members_as_percent_of_their_mean_size": 9.1}, "rev-vdW-DF2 against HSE06": {"on_each_member's_sign": {"agree": 4, "disagree": 0}, "on_each_pair's_order": {"agree": 6, "disagree": 0}, "mean_difference": 0.193, "mean_absolute_difference_as_percent_of_the_mean_size": 18.1, "mean_absolute_difference_in_changes_between_members_as_percent_of_their_mean_size": 18.6}}}, {"quantity": "the (0/-1) level, in eV above the middle of each method's own gap", "methods_and_checks": ["Plane-wave DFT, of single defects or pairs in free-standing monolayers, in cells of 72 to 252 sites at Γ, with no spin–orbit coupling. Each charge's lowest shape and spin was searched for, and charged cells are corrected to a lone defect. HSE06, r²SCAN+rVV10 and rev-vdW-DF2 are relaxed on their own lattices. The screened hybrid, whose exact exchange follows the sheet's screening, is a single point on HSE06's structure. X_Y is X on a site of Y, v a vacancy, ad an adatom and i an interstitial. The levels missed their lab check, by about 15% of the gap against 12 that were measured on substrates, and ordered those no better than chance. HSE06's type of doping was right in 24 of 26 cases. No formation energy was checked against a measurement."], "members": [{"member": "-2%", "note": "HSE06's gap is 2.50 eV.", "HSE06": -0.22, "screened hybrid": -0.2, "r²SCAN+rVV10": -0.15, "rev-vdW-DF2": -0.13}, {"member": "0%", "note": "HSE06's gap is 2.22 eV.", "HSE06": 0.01, "screened hybrid": 0.02, "r²SCAN+rVV10": 0.04, "rev-vdW-DF2": 0.01}, {"member": "+2%", "note": "HSE06's gap is 1.75 eV.", "HSE06": 0.13, "screened hybrid": 0.12, "r²SCAN+rVV10": 0.14, "rev-vdW-DF2": 0.13}, {"member": "+4%", "note": "HSE06's gap is 1.29 eV.", "HSE06": 0.23, "screened hybrid": 0.21, "r²SCAN+rVV10": 0.23, "rev-vdW-DF2": 0.22}], "agreement": {"margin": 0.1, "all methods": {"on_each_member's_sign": {"agree": 3, "disagree": 0, "too_close_to_tell": 1}, "on_each_pair's_order": {"agree": 4, "disagree": 0, "too_close_to_tell": 2}}, "screened hybrid against HSE06": {"on_each_member's_sign": {"agree": 3, "disagree": 0, "too_close_to_tell": 1}, "on_each_pair's_order": {"agree": 4, "disagree": 0, "too_close_to_tell": 2}, "mean_difference": 0.0, "mean_absolute_difference_as_percent_of_the_mean_size": 10.2, "mean_absolute_difference_in_changes_between_members_as_percent_of_their_mean_size": 9.5}, "r²SCAN+rVV10 against HSE06": {"on_each_member's_sign": {"agree": 3, "disagree": 0, "too_close_to_tell": 1}, "on_each_pair's_order": {"agree": 4, "disagree": 0, "too_close_to_tell": 2}, "mean_difference": 0.0275, "mean_absolute_difference_as_percent_of_the_mean_size": 18.6, "mean_absolute_difference_in_changes_between_members_as_percent_of_their_mean_size": 15.6}, "rev-vdW-DF2 against HSE06": {"on_each_member's_sign": {"agree": 3, "disagree": 0, "too_close_to_tell": 1}, "on_each_pair's_order": {"agree": 5, "disagree": 0, "too_close_to_tell": 1}, "mean_difference": 0.02, "mean_absolute_difference_as_percent_of_the_mean_size": 16.9, "mean_absolute_difference_in_changes_between_members_as_percent_of_their_mean_size": 20.4}}}]}